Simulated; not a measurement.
{"formula": "CaHo2S4", "space_group": "Pnma", "property": "effective masses", "method": {"name": "r²SCAN without spin–orbit coupling or phonons, as the bare bands' conductivity masses, averaged over each edge's carriers at 300 K", "program": "Our DFT code and BoltzTraP2 26.3.1", "known_error": "We have no test with 4f electrons in the core, and in our tests against HSE06 with spin–orbit coupling, r²SCAN's mean masses were 8% off for the electrons of 12 semiconductors and 13% off for the holes of nine, which were mostly too light."}, "notes": ["A carrier's mass is the harmonic mean over directions.", "The distance to the next band is the least at one k-point, among the states within 0.1 eV of the edge.", "Real 4f levels, which are left out, can lie within the gap, and then take the place of a band edge.", "The remaining notes are on the crystal's structure and ground state.", "Ho is calculated as trivalent, with its 4f electrons held in the core, so their moment and levels are left out. Its PAW file is pslibrary's, regenerated with an added f projector that was set by agreement with VASP.", "The gap in r²SCAN is typically 20 to 30% too narrow, by our tests."], "caution": "The crystal's structure or ground state is in some doubt; see the notes after the results.", "values": {"electron_mass_mₑ": 0.48, "electron_masses_by_direction_mₑ": {"along b": 0.27, "along a": 0.58, "along c": 1.2}, "electron_density_of_states_mass_mₑ": 0.57, "effective_density_of_conduction_states_at_300_K_per_cm3": 1.1e+19, "conduction_bottom_at": "Γ", "distance_to_the_next_conduction_band_eV": 0.25, "hole_mass_mₑ": 0.81, "hole_masses_by_direction_mₑ": {"along c": 0.37, "along a": 1.6, "along b": 2.8}, "hole_density_of_states_mass_mₑ": 1.3, "effective_density_of_valence_states_at_300_K_per_cm3": 3.8e+19, "valence_top_at": "Γ", "distance_to_the_next_valence_band_eV": 0.1}, "structure": {"cell": {"a": 12.915, "b": 3.877, "c": 13.076}, "sites": [["Ca", "4c", 0.1306, 0.25, 0.0823], ["Ho", "4c", 0.3537, 0.25, 0.2972], ["Ho", "4c", 0.3925, 0.25, 0.9165], ["S", "4c", 0.0295, 0.25, 0.8821], ["S", "4c", 0.243, 0.25, 0.4741], ["S", "4c", 0.2823, 0.25, 0.7375], ["S", "4c", 0.4663, 0.25, 0.1174]], "relaxed_in": "r²SCAN", "starting_structure": "a calculated one from the Materials Project"}, "ground_state": {"method": "r²SCAN", "program": "our DFT code", "energy_above_hull_meV_per_atom": 0, "magnetic_order_without_4f_moments": "none"}, "notes_on_the_results": {"notes": ["The remaining notes are on the crystal's structure and ground state.", "Learned potentials relaxed some other structures of this formula and put them higher, and DFT didn't calculate them, so one may still be lower."]}, "run_times": {"this_property": ["Our DFT code, r²SCAN single point with band energies, 6 runs (28 atoms, 20 k-points): from 21 s (bands at 28 k-points) to 59 s (bands at 320 k-points) on 16 vCPUs (AMD EPYC), summing to 4.1 min.", "Our DFT code, r²SCAN single point with band energies (28 atoms, 20 k-points, bands at 1 k-point): 26 s on 4 vCPUs (AMD EPYC).", "BoltzTraP2, band interpolation and Boltzmann transport (28 atoms, 8 bands, 509 irreducible k-points): 8 s on 4 vCPUs (Intel Xeon).", "Together these used 68 vCPU-minutes."]}}